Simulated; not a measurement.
{"formula": "Na2FeO4", "space_group": "Cmcm", "property": "phonon spectrum", "method": {"name": "harmonic phonons by finite displacements in r²SCAN+U", "program": "Our DFT code for the forces and phonopy 4.13 for the interpolation, with our own scripts for the force constants and sums", "known_error": "In our tests of r²SCAN, 11 of 136 crystals with a measured structure had an imaginary mode, and in 7 crystals whose lowest mode was at 20i to 73i cm⁻¹, VASP's lay within 9 cm⁻¹ of it."}, "notes": ["The force constants are from frozen waves at 6 distinct wavevectors, on a superlattice that is at least 10 Å across.", "The LO–TO splitting is from Born charges and ε∞ found by perturbation theory in our DFT code with PBEsol+U, on the crystal as relaxed in PBEsol+U, with a U of 3.5 eV on Fe, so the longitudinal modes and the highest frequency are less sure than the rest.", "The optical frequencies at Γ are without the shift of the longitudinal modes.", "The zone's boundary is listed only where a wave doubles the cell.", "The dispersion's lines are in the reciprocal axes of the conventional cell, and run from Γ up to the wave that doubles the primitive cell. A point with * is interpolated, which is least sure for the lowest branches, and can make a real mode imaginary. At ζ = 0 the longitudinal modes have their shift for that direction. A mode with * that lies below the lowest calculated one may be the interpolation's own error.", "A negative frequency is an imaginary one.", "Wavevectors q are in the reciprocal axes of the conventional cell. After ≡ comes the shortest equivalent one.", "The remaining notes are on the crystal's structure and ground state.", "In our tests on oxides, the gap in r²SCAN with a U missed measured ones by 0.5 eV on average, and was about as often too wide as too narrow.", "r²SCAN+U can choose the wrong magnetic order, or give one to a crystal that really has none."], "caution": "Some of these results are doubtful; see the notes after them.", "structure": {"cell": {"a": 5.76, "b": 9.134, "c": 7.121}, "sites": [["Na", "4a", 0, 0, 0], ["Na", "4c", 0, 0.315, 0.25], ["Fe", "4c", 0, 0.6465, 0.25], ["O", "8f", 0, 0.2498, 0.564], ["O", "8g", 0.2325, 0.5408, 0.25]], "relaxed_in": "r²SCAN+U (U = 2.5 eV on Fe)", "starting_structure": "a calculated one from the Materials Project"}, "values": {"has_imaginary_modes": true, "most_imaginary_frequency_cm-1": -48, "most_imaginary_at": "Γ", "highest_frequency_cm-1": 930, "optical_frequencies_at_gamma_cm-1": [-48, 42, 53, 79, 110, 112, 117, 117, 128, 156, 170, 170, 174, 175, 190, 200, 226, 227, 235, 257, 262, 326, 333, 333, 344, 348, 350, 360, 367, 376, 379, 824, 837, 839, 840, 873, 887, 895, 916], "highest_longitudinal_frequency_at_gamma_cm-1": 930, "frequencies_at_zone_boundary_cm-1": {"q = (0, 0, 1/2)": [-36, -36, 64, 64, 67, 67, 111, 111, 116, 116, 136, 136, 157, 157, 188, 188, 190, 190, 200, 200, 219, 219, 252, 252, 326, 326, 344, 344, 345, 345, 372, 372, 387, 387, 831, 831, 839, 839, 888, 888, 928, 928], "q = (1, 0, 0) ≡ (0, 1, 0)": [-18, 27, 46, 60, 76, 78, 82, 92, 101, 116, 117, 118, 138, 152, 175, 176, 184, 189, 193, 218, 245, 252, 254, 259, 321, 323, 345, 348, 349, 358, 359, 375, 378, 385, 829, 841, 846, 848, 876, 910, 912, 921], "q = (1, 0, 1/2) ≡ (0, 1, 1/2)": [-6, -6, 70, 70, 78, 78, 109, 109, 117, 117, 138, 138, 159, 159, 173, 173, 185, 185, 200, 200, 216, 216, 253, 253, 326, 326, 343, 343, 353, 353, 369, 369, 384, 384, 835, 835, 846, 846, 898, 898, 916, 916], "q = (1/2, 1/2, 0)": [38, 48, 50, 76, 85, 88, 92, 96, 107, 115, 132, 133, 147, 158, 167, 176, 191, 198, 199, 227, 232, 237, 252, 261, 332, 335, 340, 340, 343, 347, 351, 372, 374, 385, 834, 835, 850, 866, 890, 893, 895, 914], "q = (1/2, 1/2, 1/2)": [53, 53, 87, 87, 96, 96, 110, 110, 128, 128, 136, 136, 152, 152, 170, 170, 193, 193, 211, 211, 217, 217, 241, 241, 334, 334, 340, 340, 343, 343, 366, 366, 382, 382, 834, 834, 858, 858, 887, 887, 911, 911]}, "dispersion_cm-1": {"(ζ, 0, 0)": {"ζ = 0": [0, 0, 0, 42, 44, 53, 79, 110, 112, 117, 124, 128, 156, 170, 171, 174, 175, 201, 226, 227, 235, 243, 257, 262, 328, 333, 333, 344, 348, 350, 360, 367, 376, 379, 824, 839, 840, 873, 886, 887, 895, 916], "ζ = 1/2*": [37, 44, 54, 72, 82, 86, 99, 103, 111, 116, 127, 134, 139, 150, 172, 185, 195, 200, 201, 227, 230, 232, 255, 256, 333, 334, 335, 341, 344, 348, 355, 369, 376, 383, 833, 838, 850, 868, 892, 894, 896, 906], "ζ = 1": [-18, 27, 46, 60, 76, 78, 82, 92, 101, 116, 117, 118, 138, 152, 175, 176, 184, 189, 193, 218, 245, 252, 254, 259, 321, 323, 345, 348, 349, 358, 359, 375, 378, 385, 829, 841, 846, 848, 876, 910, 912, 921]}, "(0, ζ, 0)": {"ζ = 0": [-48, 0, 0, 0, 42, 53, 79, 110, 112, 117, 117, 128, 156, 170, 171, 174, 190, 198, 201, 226, 230, 257, 262, 264, 326, 333, 333, 344, 348, 353, 360, 367, 376, 390, 824, 837, 840, 848, 873, 887, 916, 930], "ζ = 1/4*": [-49, 15, 22, 40, 45, 56, 78, 109, 112, 113, 122, 127, 147, 156, 167, 180, 190, 198, 211, 223, 229, 254, 261, 263, 326, 328, 339, 346, 347, 354, 356, 372, 374, 390, 825, 838, 841, 848, 873, 890, 915, 930], "ζ = 1/2*": [-46, 28, 33, 49, 58, 77, 84, 99, 107, 123, 124, 129, 133, 133, 167, 187, 190, 194, 207, 226, 231, 252, 257, 262, 324, 325, 343, 346, 350, 355, 355, 372, 377, 389, 826, 840, 843, 848, 874, 897, 913, 928], "ζ = 1": [-18, 27, 46, 60, 76, 78, 82, 92, 101, 116, 117, 118, 138, 152, 175, 176, 184, 189, 193, 218, 245, 252, 254, 259, 321, 323, 345, 348, 349, 358, 359, 375, 378, 385, 829, 841, 846, 848, 876, 910, 912, 921]}, "(0, 0, ζ)": {"ζ = 0": [-48, 0, 0, 0, 42, 53, 79, 110, 112, 117, 117, 128, 156, 170, 171, 174, 175, 190, 202, 227, 235, 254, 262, 264, 326, 333, 333, 344, 348, 350, 367, 374, 376, 379, 824, 837, 839, 840, 887, 895, 916, 929], "ζ = 1/4*": [-46, 27, 32, 35, 64, 84, 90, 91, 116, 116, 125, 140, 149, 158, 170, 177, 181, 192, 207, 226, 229, 241, 253, 255, 324, 331, 337, 344, 347, 348, 368, 373, 382, 383, 826, 835, 839, 840, 887, 892, 922, 930], "ζ = 1/2": [-36, -36, 64, 64, 67, 67, 111, 111, 116, 116, 136, 136, 157, 157, 188, 188, 190, 190, 200, 200, 219, 219, 252, 252, 326, 326, 344, 344, 345, 345, 372, 372, 387, 387, 831, 831, 839, 839, 888, 888, 928, 928]}}, "density_of_states": {"bin_width_cm-1": 50, "percent_of_modes": [3, 12, 16, 11, 12, 3, 13, 11, 0, 0, 0, 0, 0, 0, 0, 0, 7, 7, 5], "percent_imaginary": 0.7}, "mean_frequency_cm-1": null, "zero_point_energy_meV_per_atom": null, "vibrational_entropy_J_per_K_mol_atoms": null, "isochoric_heat_capacity_J_per_K_mol_atoms": null}, "ground_state": {"method": "r²SCAN+U", "program": "our DFT code", "energy_above_hull_meV_per_atom": 127, "magnetic_order": "antiferromagnetic"}, "notes_on_the_results": {"notes": ["There are imaginary modes at 4 of the 6 wavevectors that were calculated. The lowest calculated mode is 48i cm⁻¹ at Γ. It has 67% of its kinetic energy on O and 31% on Na. So the crystal would distort at 0 K, unless zero-point motion prevents it. Heat can make such a structure stable, which harmonic phonons can't show.", "The sums over the modes don't count as values, since they need every mode to be real. With every imaginary mode, which is 0.7% of all, taken as a real one of the same size, the sums over the zone give a mean frequency of 333 cm⁻¹, a zero-point energy of 62.0 meV per atom, and at 298 K an entropy of 25.4 and a heat capacity of 19.6 J/(K·mol of atoms). The lowest gap in the spectrum runs from 265 to 321 cm⁻¹.", "The forces are those of its calculated antiferromagnetic order at 0 K."]}, "run_times": {"this_property": ["Our DFT code, r²SCAN+U single point, 64 runs (spin-polarised): from 16 s (14 atoms, 192 k-points) to 75 s (28 atoms, 96 k-points) on 16 vCPUs (AMD EPYC), summing to 48 min.", "Our DFT code, PBEsol+U single point, 5 runs (14 atoms, spin-polarised): from 8 s (36 k-points, light settings) to 30 s (192 k-points) on 4 vCPUs (AMD EPYC), summing to 69 s.", "Our DFT code, PBEsol+U search for the lowest filling of the orbitals, 2 runs (14 atoms, 18 k-points, spin-polarised, light settings): 7 to 9 s each on 4 vCPUs (AMD EPYC).", "Our DFT code, PBEsol+U relaxation (14 atoms, 48 k-points, spin-polarised, 5 steps): 20 s on 4 vCPUs (AMD EPYC).", "Our DFT code, PBEsol+U single point with band energies (14 atoms, 192 k-points, bands at 77 k-points, spin-polarised): 19 s on 16 vCPUs (AMD EPYC).", "Our DFT code, PBEsol+U single point with band energies (14 atoms, 192 k-points, bands at 32 k-points, spin-polarised): 30 s on 4 vCPUs (AMD EPYC).", "Our DFT code, PBEsol+U DFPT permittivity and Born charges with their ground state (14 atoms, 96 k-points, further k-points of its own for the field's response, spin-polarised): 29 s on 16 vCPUs (AMD EPYC).", "phonopy, phonon spectrum and thermal properties from given force constants (14 atoms): 3 s on 4 vCPUs (AMD EPYC).", "phonopy, phonon density of states from given force constants (14 atoms): 2 s on 4 vCPUs (AMD EPYC).", "phonopy, phonon dispersion from given force constants (14 atoms): 1 s on 4 vCPUs (AMD EPYC).", "Together these used 13 vCPU-hours."]}}